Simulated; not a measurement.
{"formula": "LiSrTmCl6", "space_group": "P-31c", "property": "orbital make-up of the electronic states", "method": {"name": "r²SCAN+rVV10, with Löwdin's projections of the states", "program": "our DFT code", "known_error": "In our tests on 61 crystals, our DFT code and VASP agreed within 0.05 eV on a centre and 1 point on a share nine times in ten, but another choice of orbitals often changes a share by 10 to 60% of itself, and typically moves a centre by 0.1 eV, or by 0.3 for an early metal's d and 0.7 for a metal's p."}, "notes": ["Our DFT code projects the states on free atoms' orbitals, made orthogonal by Löwdin's method, and our own script averages over energy, so counts and shares are approximate.", "A shell's centre is the mean energy of the middle 80% of its filled states, over all its element's atoms, and its marks are the means around their 10% and 90% points. Its count includes its share of the bonds, so a formally empty shell has one too.", "Energies are from the valence-band top, and states are counted down to −17 eV. A shell may have gaps between its marks, so its centre is a mean and needn't be a level. Weight in a distant band can pull a mark far out, and the centre too.", "The shares of the highest filled and the lowest empty state are means over any states that are degenerate with them. Those within 0.3 eV can differ, since a flatter band nearby can outweigh that state.", "The rest of the states lies in shells that aren't named, such as most elements' outer s, or in no orbital, as between the atoms. Most metals' empty p shells aren't projected on, so their neighbours' counts and shares take in part of that weight.", "The empty d shell of Sr is projected on for the shares, and not for the counts.", "The d shells of Sr and Tm are wide enough to take in part of the neighbours' states, so their weight in the filled states can be too high.", "The remaining notes are on the crystal's structure and ground state.", "Tm is calculated as trivalent, with its 4f electrons held in the core, so their moment and levels are left out. Its PAW file is pslibrary's, regenerated with an added f projector that was set by agreement with VASP.", "Tm's empty 4f level may really lie below the conduction band, and narrow the gap.", "The gap in r²SCAN+rVV10 is usually too narrow, unless a real 4f level lies inside it."], "values": {"filled_shells": {"Tm 5d": {"electrons_per_atom": 1.7, "centre_eV": null, "lower_mark_eV": null, "upper_mark_eV": -0.9}, "Cl 3p": {"electrons_per_atom": 5.6, "centre_eV": -1.12, "lower_mark_eV": -2.2, "upper_mark_eV": -0.2}}, "shares_within_0.3_eV_of_the_valence_band_top_percent": {"Cl 3p": 98, "Sr 4d": 1, "Tm 5d": 1, "the rest": 1}, "shares_within_0.3_eV_of_the_conduction_band_bottom_percent": {"Tm 5d": 74, "Sr 4d": 8, "Cl 3p": 8, "the rest": 10}, "shares_of_the_highest_filled_state_percent": {"Cl 3p": 99}, "shares_of_the_lowest_empty_state_percent": {"Tm 5d": 68, "Sr 4d": 16, "Cl 3p": 5, "the rest": 12}}, "structure": {"cell": {"a": 6.591, "c": 12.514}, "sites": [["Li", "2c", "1/3", "2/3", 0.25], ["Sr", "2b", 0, 0, 0], ["Tm", "2d", "2/3", "1/3", 0.25], ["Cl", "12i", 0.004, 0.3608, 0.1332]], "relaxed_in": "r²SCAN+rVV10", "starting_structure": "a calculated one from the Alexandria database"}, "ground_state": {"method": "r²SCAN+rVV10", "program": "our DFT code", "energy_above_hull_meV_per_atom": 8, "magnetic_order_without_4f_moments": "none"}, "notes_on_the_results": {"notes": ["Part of Tm 5d lies far down, among the s bands, which pull its lower mark down to −13.2 eV, and can pull its centre too, which comes out at −3.55 eV, so neither is given as a value."]}, "run_times": {"this_property": ["Our DFT code, r²SCAN+rVV10 single point with density of states, 2 runs (18 atoms, 75 k-points, 500-point k-mesh for the density of states): 24 to 31 s each on 16 vCPUs (Intel Xeon).", "Of these, the runs added for the analysis of the shells (methods run: r²SCAN+rVV10) used 8.3 vCPU-minutes.", "Of these, the runs added for the analysis of the band edges (methods run: r²SCAN+rVV10) used 6.4 vCPU-minutes.", "A calculation may also rest on runs that weren't added for it."]}}